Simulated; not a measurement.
{"fragment": "PH2", "formula": "PH2", "face": "Rh(111)", "about": "Part of a network of reactions for the thermal atomic layer deposition of Rh on itself. The slab was cut from the crystal at rev-vdW-DF2's lattice (a = 3.811 Å), and is 6.6 Å thick, with its lowest 50% of atoms held. In rev-vdW-DF2's tests of this slab with Cl, CO and an adatom, a finer k-mesh than the energies' moved an energy of adsorption by up to 0.01 eV (0.6%), a wider cell (where the site was the same) by 0.04 eV (2.1%), and more held layers by 0.06 eV (3.0%), where the percentages are of those energies' mean size. The clean slab has no moment in rev-vdW-DF2, but r²SCAN+rVV10 has a magnetic state that is 3 meV an atom lower, which isn't used.", "method": "Plane-wave PAW DFT. rev-vdW-DF2 made the structures and vibrations, from starts that learned potentials proposed, and r²SCAN+rVV10, optB88-vdW and RPBE are single points on those structures. optB88-vdW is close kin to rev-vdW-DF2, so their agreement shows little, and RPBE has no dispersion, so it binds large fragments too weakly. A star marks what is adsorbed. Each fragment is alone in its cell on a clean face, where a film that grows is crowded and rough. Energies are electronic, with no zero-point energy unless they say so. The slab is Rh64, with its lowest 32 atoms held, in a cell of 1.01 nm² by 22.5 Å, with a dipole correction. Its k-mesh is 2×2 shifted for structures and 3×3 shifted for energies, which are extrapolated from a Gaussian smearing of 0.2 eV. Each energy had a search for lower electronic states. rev-vdW-DF2's also tested for a magnet, and the other methods have spin only where it found one. Free molecules and solids were relaxed in rev-vdW-DF2 too, in cells and meshes of their own, and each method has one cutoff for them and the slab. Atoms count as bonded within 1.22 times the sum of their covalent radii plus 0.1 Å, and hollows of different stacking aren't told apart. Wavenumbers are with the slab held still, so by the reduced mass the stretch of a bond to one of its atoms is too low, by up to about half where that atom is much the lighter.", "search": "The learned potential PET-MAD relaxed 32 starts, which were made by docking it at random sites. It then tried 16 changes to the lowest. Another learned potential relaxed 96 more starts. DFT relaxed 2 of the proposed structures.", "known_errors": ["Against 9 binding energies of H, O and small molecules on Ru, Rh and Ir, derived from measurements, the mean absolute error was 0.33 eV (29% of the mean size) in rev-vdW-DF2, 0.49 (43%) in r²SCAN+rVV10, 0.33 (29%) in optB88-vdW and 0.29 (25%) in RPBE. In rev-vdW-DF2, all of them were too strong. RPBE's error is mostly that of NH₃ and two alkanes, which it binds too weakly or not at all. In rev-vdW-DF2, 7 differences between them of over 0.2 eV (0.61 on average) were 25% off, and 100% had the right sign. So rev-vdW-DF2 missed our pass mark (0.2 eV and 25%, with differences under 50% off and 85% right in sign). Trends between faces are barely tested. No measured case had a halogen, a precursor or a large ligand, or was on Mo or a compound.", "A random 75 early fragments were searched again, about three times as hard and from another seed. In rev-vdW-DF2 that found a state over 0.1 eV lower (3% of a mean formation energy) in 6 of them, by at most 0.8 eV. The larger ones among them had had about 50 to 65 starts on PET-MAD, where later ones have 112."], "first_starts_that_became_something_else_on_PET-MAD": {"2 H* + P*": 17, "PH* + H*": 2}, "formation_energy_eV": {"reaction": "PH3(g) → PH2* + 0.5 H2(g)", "rev-vdW-DF2": -2.01, "r²SCAN+rVV10": -2.28, "optB88-vdW": -1.94, "RPBE": -1.43, "range": "0.85 eV, 44% of their mean size (0.34 eV without RPBE)", "signs": "agree"}, "in_rev-vdW-DF2": {"bonded": "P to 2 Rh", "bonds_to_the_slab_Å": {"P1–Rh(s)": [2.25, 2.25]}, "own_bonds_Å": {"P1–H2": 1.43, "P1–H3": 1.43}, "bader_charge_e": 0.17, "bader_charges_e": {"P1": 1.04, "H2": -0.44, "H3": -0.44}, "work_function_eV": {"clean": 5.43, "with_it": 5.05}, "d_band_centre_of_the_bonded_atoms_when_clean_eV": -1.77, "largest_move_of_a_slab_atom_Å": 0.11, "wavenumbers_cm-1": "72 244 343 449 463 528 1063 2289 2294", "structure_Å": "P1 0.00 0.00 1.86; H2 0.00 -1.07 2.80; H3 0.00 1.09 2.79; Rh(s) -1.39 0.01 0.10; Rh(s) 1.39 0.00 0.10"}, "doubts": ["Some of these results are doubtful; see the notes after them."], "notes_on_the_results": {"doubts": ["In DFT 1 of its 2 starts didn't stay whole, and the lowest of those became PH* + H*, so this minimum may be a high and short-lived one, whose energy is no guide to how strongly the face binds it."]}, "run_times": ["a search for a fragment's poses with the learned potential PET-MAD (67 atoms): 135 s on 16 vCPUs (AMD EPYC).", "relaxations with a learned potential, and not DFT (67 atoms): 12 s on one shared H100.", "rev-vdW-DF2 relaxation of a slab, 3 runs (64 to 67 atoms): 27 to 172 s each on 16 vCPUs (AMD EPYC).", "rev-vdW-DF2 single point on a slab, with a search for lower electronic states, 3 runs (64 to 67 atoms): 21 to 336 s each on 16 vCPUs (AMD EPYC).", "r²SCAN+rVV10 single point on a slab, with a search for lower electronic states, 2 runs (64 to 67 atoms): 103 to 186 s each on 16 vCPUs (AMD EPYC).", "optB88-vdW single point on a slab, with a search for lower electronic states, 2 runs (64 to 67 atoms): 43 to 73 s each on 16 vCPUs (AMD EPYC).", "RPBE single point on a slab, with a search for lower electronic states, 2 runs (64 to 67 atoms): 26 to 67 s each on 16 vCPUs (AMD EPYC).", "rev-vdW-DF2 force constants of an adsorbate by finite differences in the DFT code (67 atoms): 284 s on 16 vCPUs (AMD EPYC)."]}